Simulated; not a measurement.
{"formula": "BiSc8S4", "space_group": "I4/m", "property": "Bader charges", "method": {"name": "r²SCAN, with Bader's analysis of the density", "program": "our DFT code", "known_error": "In our tests on over 100 crystals, our DFT code's and VASP's mean charges of an element differed by 0.01 e in the median, and by about 0.3 e at most, in perchlorates, where our DFT code's match a calculation with all the electrons."}, "notes": ["Sites are numbered by element in the order of the structure's list, and are given only where an element's atoms differ by 0.05 e or more.", "A Bader charge is not an oxidation state: in a salt it's usually smaller, and in an alloy it also counts how the atoms share the space.", "Our own script averages the atoms' charges, and gives any maximum of the density on a bond between two like atoms of a non-metal or metalloid to those atoms.", "Electrons between the atoms, as in an electride, count as an atom's unless the density has a maximum there.", "The values leave out spin–orbit coupling."], "structure": {"cell": {"a": 12.081, "c": 3.717}, "sites": [["Bi", "2a", 0, 0, 0], ["Sc", "8h", 0.0493, 0.3497, 0], ["Sc", "8h", 0.3337, 0.3694, 0], ["S", "8h", 0.1535, 0.6907, 0]], "relaxed_in": "r²SCAN", "starting_structure": "a calculated one from the Alexandria database"}, "values": {"mean_charges_e": {"Bi": -1.92, "Sc": 1.17, "S": -1.87}, "charges_of_unlike_sites_e": {"Sc1": 1.11, "Sc2": 1.24}, "mean_basin_volumes_Å3": {"Bi": 43.6, "Sc": 15.7, "S": 25.5}}, "ground_state": {"method": "r²SCAN", "program": "our DFT code", "energy_above_hull_meV_per_atom": 117, "magnetic_order": "none"}, "notes_on_the_results": {"notes": ["The remaining notes are on the crystal's structure and ground state.", "The crystal's relaxation began in space group C2/m with 13 atoms in the primitive cell, and ended within 0.03 Å of the higher symmetry of space group I4/m."]}, "run_times": {"this_property": ["Our DFT code, r²SCAN single point with Bader charges (13 atoms, 320 k-points): 19 s on 16 vCPUs (AMD EPYC)."]}}